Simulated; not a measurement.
{"formula": "Ca2FeSbO6", "space_group": "P2_1/m", "property": "band gap and magnetic moments under pressure", "method": {"name": "r²SCAN+U (U = 2.5 eV on Fe), from cells of slightly less and more volume with the shape and atoms relaxed, at 0 K", "program": "dft", "known_error": "In our tests of r²SCAN on nine mostly stiff crystals without moments, the gap's dE/d ln V was on average 1.0 eV from the measured one and its dE/dP 7 meV per GPa, though a soft crystal's error per GPa can be many times that, and those tests say nothing of a magnet's slopes."}, "notes": ["The slopes leave out spin–orbit coupling, which can change them.", "The remaining notes are on the crystal's structure and ground state.", "In our tests on oxides, the gap in r²SCAN with a U missed measured ones by 0.5 eV on average, and was about as often too wide as too narrow.", "r²SCAN+U can choose the wrong magnetic order, or give one to a crystal that really has none."], "caution": "Some of these results are doubtful; see the notes after them.", "structure": {"cell": {"a": 5.437, "b": 7.712, "c": 5.592, "beta": 90}, "sites": [["Ca", "2e", 0.0167, 0.25, 0.5643], ["Ca", "2e", 0.4956, 0.25, 0.0423], ["Fe", "2a", 0, 0, 0], ["Sb", "2d", 0.5, 0, 0.5], ["O", "2e", 0.6002, 0.25, 0.4686], ["O", "2e", 0.9188, 0.25, 0.9743], ["O", "4f", 0.2087, 0.0474, 0.303], ["O", "4f", 0.3058, 0.0485, 0.7894]], "relaxed_in": "r²SCAN+U (U = 2.5 eV on Fe)", "starting_structure": "a calculated one from the Materials Project"}, "values": {"gap_slope_with_pressure_meV_per_GPa": 3.9, "gap_slope_with_log_volume_eV": -0.65, "least_direct_gap_slope_with_log_volume_eV": -0.65, "log_moment_slope_with_log_volume": 0.02, "hydrostatic_bulk_modulus_GPa": 166}, "ground_state": {"method": "r²SCAN+U", "program": "dft", "energy_above_hull_meV_per_atom": 19, "band_gap_eV": 2.66, "band_gap_with_spin_orbit_eV": 2.66, "magnetic_order": "antiferromagnetic"}, "notes_on_the_results": {"notes": ["With 2% less and more volume (steps of 0.02 in ln V), and the shape and atoms relaxed, in the same magnetic order, the pressure changes by +3.47 and −3.17 GPa, which is a bulk modulus of 166 GPa. Each 1% of volume changes a by 0.36%, b by 0.31% and c by 0.33%, and the angles too.", "The r²SCAN+U gap changes by +11 meV when squeezed and by −15 meV when stretched, so dE/d ln V is −0.65 eV and dE/dP is 3.9 meV per GPa.", "The gap stays direct, so the least direct gap has nearly the same slope.", "The integral of the spin density's size, which is 0.47 μB per atom, changes by −0.05% when squeezed and by +0.05% when stretched, so d ln m/d ln V is 0.02.", "A slope of under 1 eV in the volume is within the method's error, so even its sign is unsure.", "The remaining notes are on the crystal's structure and ground state.", "The crystal lies 19 meV per atom above another structure of this formula, one from the Materials Project in space group P2_1/c."]}, "run_times": {"this_property": ["r²SCAN+U relaxation in a fixed cell, 7 runs (40 atoms, 90 k-points, spin-polarised): from 38 s (1 step) to 67 s (4 steps) on 16 vCPUs (AMD EPYC), summing to 6.0 min.", "r²SCAN+U single point with band energies, 3 runs (40 atoms, 90 k-points, spin-polarised): from 47 s (bands at 36 k-points) to 59 s (bands at 47 k-points) on 16 vCPUs (AMD EPYC), summing to 2.7 min.", "Together these used 2.3 vCPU-hours."]}}